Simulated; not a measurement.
{"formula": "CePO4", "space_group": "P2_1/c", "property": "the elastic constants, and the bulk, shear and Young's moduli", "method": {"name": "small strains, starting from the crystal as relaxed in MS2", "program": "VASP 6.6.1", "run_in": "MS2", "as_run": ["VASP strained the relaxed crystal, in MS2."], "in_general": "The cell is strained slightly along each independent direction, its atoms are relaxed, and the elastic constants are read from the stresses, in the ground state's own method and magnetic order. The moduli are Hill's means for a dense polycrystal at 0 K. They say how a perfect crystal gives at first, and nothing of when it yields or breaks. Our DFT code, VASP or ABINIT gives the forces and stresses, and our own scripts fit the constants to them. Outside our DFT code they also relax the atoms, and they correct VASP's stress for its cutoff."}, "notes": ["VASP strained the relaxed crystal, in MS2."], "caution": "Some of these results are doubtful; see the notes after them.", "values": {"bulk_modulus_in_GPa": null, "shear_modulus_in_GPa": null, "Young's_modulus_in_GPa": null}, "structure": {"cell": {"a": 6.44, "b": 7.028, "c": 8.191, "beta": 126.09}, "sites": [["Ce", "4e", 0.1848, 0.1589, 0.2861], ["P", "4e", 0.3065, 0.6634, 0.1945], ["O", "4e", 0.1146, 0.6687, 0.6173], ["O", "4e", 0.1915, 0.5063, 0.2495], ["O", "4e", 0.3325, 0.6061, 0.0258], ["O", "4e", 0.418, 0.214, 0.1286]], "relaxed_in": "MS2", "starting_structure": "a measured one from the Crystallography Open Database"}, "notes_on_the_results": {"notes": ["Stiffness: no reliable result. A strained cell lies 0.6 meV per atom lower than it would if its stress were linear in the strain, so the stresses give no reliable elastic constants. That can happen where a strain lets an open shell's orbitals or spins settle into another state, or where the crystal is near an instability.", "A linear fit to the stresses all the same gives, in GPa, C₁₁ = 259, C₁₂ = 78.6, C₁₃ = 71.9, C₂₂ = 201, C₂₃ = 73.5, C₃₃ = 179, C₄₄ = 49.1, C₅₅ = 47.4, C₆₆ = 43.7, C₁₅ = −0.2, C₂₅ = −16.6, C₃₅ = −15.4, C₄₆ = −12.7 (atoms relaxed under strains of about 1%, x along a and y in the plane of a and b). Hill's mean of those gives a bulk modulus of 118 GPa and a shear modulus of 53.1 GPa. These numbers may be far off, and don't count as results."]}, "run_times": {"this_calculation": ["The learned potential PET-OMat, finite-difference Hessian to precondition DFT's relaxation, 9 runs (24 atoms): 9 to 14 s each on 4 vCPUs (Intel Xeon), summing to 1.8 min.", "VASP, MS2 relaxation in a fixed cell for the elastic constants, 5 runs (24 atoms, 60 k-points, spin-polarised): from 2.0 h to 6.8 h (both of those: 9 steps) on 16 vCPUs, summing to 21 h.", "VASP, MS2 relaxation in a fixed cell for the elastic constants, 4 runs (24 atoms, 60 k-points, spin-polarised): from 2.1 h to 3.4 h (both of those: 6 steps) on 32 vCPUs (AMD EPYC), summing to 11 h.", "Together these used 681 vCPU-hours."]}}